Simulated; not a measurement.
{"formula": "Mg2RhIr5B2", "space_group": "P4/mbm", "property": "a calculation that gave no result", "of": {"calculation": "magnetocrystalline anisotropy", "settings": {"functional": "r2SCAN", "self-consistent": false}}, "method": {"name": "magnetocrystalline anisotropy, for the crystal as relaxed in r²SCAN", "program": "dft"}, "notes": ["The remaining notes are on the crystal's structure and ground state.", "The magnetic orders were compared without spin–orbit coupling, which is strong on Rh, and can change which is lowest.", "r²SCAN can give a metal moments that are too large, or that the real one lacks, and can choose the wrong order."], "caution": "The crystal's structure or ground state is in some doubt; see the notes after the results.", "structure": {"cell": {"a": 9.536, "c": 2.904}, "sites": [["Mg", "4g", 0.1776, 0.6776, 0], ["Rh", "2a", 0, 0, 0], ["Ir", "2c", 0, 0.5, 0.5], ["Ir", "8j", 0.072, 0.2212, 0.5], ["B", "4g", 0.3766, 0.8766, 0]], "relaxed_in": "r²SCAN", "starting_structure": "a calculated one from the Alexandria database"}, "ground_state": {"method": "r²SCAN", "program": "dft", "energy_above_hull_meV_per_atom": 51, "magnetic_order": "antiferromagnetic", "kind_of_order_is_decided_in_this_method": false}, "notes_on_the_results": {"notes": ["The anisotropy is not settled, since spin–orbit coupling cants the spins or mixes the levels too strongly for second variation to hold. Second variation gives K = 4.66 MJ/m³, which isn't given as a value. Spin–orbit coupling is added to the collinear state by second variation. In r²SCAN the spin moments within atomic spheres are Rh ±0.57, Ir2 ±0.05 μB. The finest k-mesh has 4,374 points, with 148 empty bands and a smearing of 0.1 eV.", "The remaining notes are on the crystal's structure and ground state.", "The magnetic order is undecided, since the lowest states are too close to rank with confidence."]}, "run_times": {"this_calculation": ["r²SCAN single point with force-theorem magnetic anisotropy, 3 runs (20 atoms, 162 k-points, spin-polarised): from 2.2 min to 17 min (4,374-point k-mesh for the non-self-consistent bands) on 16 vCPUs (Intel Xeon), summing to 26 min.", "pymatgen, Ewald sums of magnetic dipoles: 1 s on 4 vCPUs (Intel Xeon).", "Together these used 6.8 vCPU-hours."]}}